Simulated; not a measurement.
{"formula": "Mn2FePd5", "space_group": "I4/mmm", "property": "magnetic ground state among collinear orders", "method": {"name": "r²SCAN", "program": "dft", "known_error": "On metals of V to Ni other than oxides and halides in our tests, it told rightly whether a magnet has a net moment or is an antiferromagnet in 82 of 96, made strong magnets' net moments 14% too large on average, and gave moments to 13 of 22 that have no magnetic order. Its competing phases and elements may have used any of our builds. Put on one zero, their energies agreed within 0.13 meV per atom in nine of ten, but about one magnetic run in fifty ended in another state."}, "notes": ["The moments are spins alone, and a site's is that within a sphere whose radius is about 0.4 of its atom's shortest bond.", "A label such as Pd1 counts that element's sites, in the structure's order.", "The polarisation is averaged over about 0.1 eV.", "Moments that are too large can reverse the polarisation's sign, as they do in iron.", "r²SCAN puts the magnetic metals Cr, Fe and Co too low in energy beside many of their compounds, so one that has been made can seem unstable, most of all where that element is among its competing phases.", "In our tests r²SCAN made most magnetic metals' net moments too large, a few by over half. A weak moment can be several times too large, and even a large one may not be real."], "caution": "Some of these results are doubtful; see the notes after them.", "structure": {"cell": {"a": 5.643, "c": 7.335}, "sites": [["Mn", "4c", 0, 0.5, 0], ["Fe", "2a", 0, 0, 0], ["Pd", "2b", 0, 0, 0.5], ["Pd", "8f", 0.25, 0.25, 0.25]], "relaxed_in": "r²SCAN", "starting_structure": "a calculated one from the Alexandria database"}, "values": {"magnetic_order": "ferrimagnetic", "kind_of_order_is_decided_in_this_method": true, "net_moment_μB_per_formula_unit": 4.92, "magnetisation_T": 0.49, "site_moments_μB": {"Mn": 4.12, "Fe": -3.48, "Pd1": 0.08}, "spin_polarisation_at_fermi_level_percent": 57, "list_of_orders": [{"order": "the ground state's order (spins opposed in all of the Fe–Mn pairs at 2.85 Å, none of the Mn–Mn pairs at 3.62 Å and none at 4.03 Å)", "energy_meV_per_magnetic_atom": -34}, {"order": "spins opposed in all of the Fe–Mn pairs at 2.85 Å, all of the Mn–Mn pairs at 3.62 Å and none at 4.03 Å", "energy_meV_per_magnetic_atom": -9.2}, {"order": "parallel spins", "energy_meV_per_magnetic_atom": 0}]}, "ground_state": {"method": "r²SCAN", "program": "dft", "energy_above_hull_meV_per_atom": 61}, "notes_on_the_results": {"notes": ["By their coarse meshes of k-points, the list's energies can be several meV off.", "Spins are opposed in all of the Fe–Mn pairs at 2.82 Å and in none of the Mn–Mn pairs at 3.67 Å.", "This is the lowest state found from eight collinear starts. The list's distances and energies, per Mn or Fe atom, are from rougher runs with fewer k-points, on the structure relaxed from parallel spins. With the two compared states relaxed and with the full k-points, this state lies 32 meV per Mn or Fe atom below parallel spins. The list leaves out further states, from +2.3 up."]}}